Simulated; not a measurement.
{"formula": "ZnSiAsP", "space_group": "Cc", "property": "point defect", "of": {"defect": "P vacancy"}, "method": {"name": "DD-RSH-CAM supercell at one k-point, with the atoms held where r²SCAN left them after a search in PBEsol, and corrected for its size", "program": "VASP 6.6.1, with our DFT code for the band gap and the permittivities, and pydefect 0.10.1 for the correction", "known_error": "Seven anion vacancies' levels were 0.2 eV from measured ones on average."}, "notes": ["Charges from +3 to −1 were calculated, in a supercell of 48 atoms whose images lie 10.2 Å apart. There, at one mean-value k-point, away from Γ, VASP relaxed 13 defect structures with PBEsol, and then, with r²SCAN, the best at each charge that the defect held. A relaxation stops, often at its first step in the second functional, once it is predicted to gain under 4 meV more in the first or 8 meV in the second, and that gain is counted. One that runs out of steps may have up to 50 meV left. The size correction (after Kumagai and Oba) uses a static permittivity of 11.8 to 12.0 by axis.", "VASP then ran DD-RSH-CAM on four of the defect's structures and on the perfect cell, with the atoms held. Those are the states that were stable in r²SCAN or might become so, and the hybrid hasn't tested any other charge. The valence-band top is the perfect cell's highest level, moved by r²SCAN's step from its k-point to the true top, and the gap of 1.8 eV is DD-RSH-CAM's by our DFT code. DD-RSH-CAM's share of exact exchange falls from 100% at short range to 10% at long range, which is the inverse of the crystal's electronic permittivity, and is half way between at 0.4 Å.", "Only the nearest neighbours are listed, so longer bonds may be left out.", "The remaining notes are on the crystal's structure and ground state.", "The gap in r²SCAN is typically 20 to 30% too narrow, by our tests."], "caution": "Some of these results are doubtful; see the notes after them.", "values": {"host_band_gap_eV": 1.84, "stable_charges": null, "transition_levels": [{"charges": "+1/0", "above_valence_band_eV": 0.87, "below_conduction_band_eV": 0.97}, {"charges": "0/-1", "above_valence_band_eV": 0.96, "below_conduction_band_eV": 0.88}]}, "structure": {"cell": {"a": 7.771, "b": 7.766, "c": 6.576, "beta": 125.75}, "sites": [["Zn", "4a", 0, 0.1338, 0], ["Si", "4a", 0.0137, 0.3803, 0.4998], ["As", "4a", 0.1403, 0.1307, 0.7499], ["P", "4a", 0.1256, 0.3842, 0.2502]], "relaxed_in": "r²SCAN", "starting_structure": "a calculated one from the Open Quantum Materials Database"}, "ground_state": {"method": "r²SCAN", "program": "our DFT code", "energy_above_hull_meV_per_atom": 4, "magnetic_order": "none"}, "notes_on_the_results": {"notes": ["The study in r²SCAN has these doubts. A separate search, for the crystal's doping limits, found this defect lower, with a formation energy at the valence-band top of 6.94 eV at a charge of −3. So which charges are stable isn't settled, nor is any level or energy that this undercuts. The hybrid ran only on its structures, so a level beside a charge of −3 isn't settled here either.", "As the Fermi level rises through the gap, the defect's charge seems to go from +1 to 0, then −1. (+1/0) lies 0.87 eV above the valence-band top and 0.97 eV below the conduction-band bottom. (0/−1) lies 0.96 eV above the valence-band top and 0.88 eV below the conduction-band bottom.", "Counting from the valence-band top, the study from r²SCAN's energies, in HSE06's gap of 1.8 eV, has (+1/−1) at 0.96 eV. That puts (+1/−1) 0.85 eV below HSE06's conduction-band bottom.", "At a charge of +1, its 2 nearest Si (at first 2.26 Å away) move about 0.1 Å inwards, and its 2 nearest Zn (at first 2.36 Å away) move about 0.35 Å outwards. At a charge of 0, with one unpaired electron and 59% of the atoms' spin on two Si, two As and one P, one Zn atom nearby moves 1.0 Å towards the site, and then has 2 As at 2.62 to 2.98 Å, 1 P at 2.68 Å and 2 Si at 2.69 to 2.81 Å. At a charge of −1, one Zn atom nearby moves 1.4 Å towards the site, and then has 2 Si at 2.47 to 2.53 Å, 1 As at 2.65 Å and 1 P at 2.98 Å.", "The charge 0 is stable by only 0.04 eV, which is within this method's error, so it may not be stable at all."]}, "run_times": {"this_property": ["Our DFT code, r²SCAN DFPT permittivity and Born charges with their ground state (8 atoms, 128 k-points, 432-point k-mesh for the density and further k-points of its own for the field's response): 2.7 min on 16 vCPUs (Intel Xeon).", "Our DFT code, RPA@r²SCAN dielectric matrix at one q-point with its ground state (8 atoms, 4 k-points, 672 empty bands, 150 eV screening cutoff): 18 s on 16 vCPUs (AMD EPYC).", "Our DFT code, DD-RSH-CAM single point (8 atoms, 100 k-points): 60 s on 16 vCPUs (AMD EPYC).", "Our DFT code, DD-RSH-CAM's screened stand-in single point with band energies (8 atoms, 100 k-points, bands at 3 k-points): 99 s on 16 vCPUs (AMD EPYC).", "Our DFT code, r²SCAN single point (8 atoms, 60 k-points): 10 s on 4 vCPUs (AMD EPYC).", "Our DFT code, HSE06 single point with band energies (8 atoms, 100 k-points, bands at 3 k-points): 83 s on 16 vCPUs (AMD EPYC).", "Our DFT code, r²SCAN single point with band energies (8 atoms, 128 k-points, bands at 4 k-points): 17 s on 4 vCPUs (AMD EPYC).", "Our DFT code, r²SCAN DFPT Γ-point phonons, permittivity and Born charges with their ground state (8 atoms, 128 k-points, 432-point k-mesh for the density and further k-points of its own for the field's response): 75 s on 16 vCPUs (AMD EPYC).", "pydefect, finite-size charge corrections, 16 runs: 2 to 3 s each on 4 vCPUs, summing to 38 s.", "Its runs, timed or not, include those on the perfect crystal, and the semilocal search for the defect's structures."]}}